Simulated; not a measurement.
{"formula": "TiFe2Co3", "space_group": "Cmmm", "property": "magnetocrystalline anisotropy and orbital moments", "method": {"name": "r²SCAN with spin–orbit coupling, in the projected form, by second variation, summed by tetrahedra, without the spins' canting", "program": "dft", "known_error": "On 20 ferromagnetic metals in our tests, given their measured structures and orders, it had the measured easy direction for 16 and the anisotropy constant within a factor of two for 10, but another order can reverse its sign. r²SCAN has no unique form for spins that can tilt. On 60 random magnets with small cells, in the DFT code but with smearing, older PAW data and coarser k-meshes, the spin–orbit part in its multicollinear form, which we trust less, differed from the projected form's by a median of 21%, and had the other sign for 6."}, "notes": ["The anisotropy field is 2K/M, the magnetic hardness is √(K/μ₀M²), and the bound on the energy product is for a coercivity as large as that field.", "The anisotropy is for 0 K, and includes the dipolar energy. We haven't tested the orbital moments against measurements.", "An element's sites are numbered as they come in the structure.", "The remaining notes are on the crystal's structure and ground state.", "r²SCAN puts the magnetic metals Cr, Fe and Co too low in energy beside many of their compounds, so one that has been made can seem unstable, most of all where that element is among its competing phases.", "r²SCAN can give a metal moments that are too large, or that the real one lacks, and can choose the wrong order."], "values": {"anisotropy_constant_MJ_per_m3": 0.18, "anisotropy_energy_meV_per_magnetic_atom": 0.016, "easy_axis": "b", "hard_axis": "c", "direction_is_clear_of_the_k_point_error": true, "anisotropy_field_T": 0.26, "magnetic_hardness_parameter": 0.28, "bound_on_the_energy_product_kJ_per_m3": 300, "spin_magnetisation_T": 1.7, "orbital_moments_μB": {"spins along b": {"Ti": -0.017, "Fe1": 0.056, "Fe2": 0.053, "Fe3": 0.05, "Co1": 0.064, "Co2": 0.056}, "spins along a": {"Ti": -0.016, "Fe1": 0.053, "Fe2": 0.051, "Fe3": 0.051, "Co1": 0.057, "Co2": 0.06}}}, "structure": {"cell": {"a": 4.085, "b": 12.296, "c": 5.765}, "sites": [["Ti", "4i", 0, 0.3367, 0], ["Fe", "2a", 0, 0, 0], ["Fe", "2d", 0, 0, 0.5], ["Fe", "4j", 0, 0.3313, 0.5], ["Co", "4l", 0, 0.5, 0.2595], ["Co", "8n", 0, 0.1648, 0.258]], "relaxed_in": "r²SCAN", "starting_structure": "a calculated one from the Alexandria database"}, "ground_state": {"method": "r²SCAN", "program": "dft", "energy_above_hull_meV_per_atom": 19, "magnetic_order": "ferromagnetic"}, "notes_on_the_results": {"notes": ["Spin–orbit coupling is added to the collinear state by second variation. In r²SCAN the spin moments within atomic spheres are Ti −0.32, Fe1 3.16, Fe2 3.13, Fe3 3.16, Co1 1.78, Co2 1.76 μB. The magnetic atoms are taken to be those of Fe1, Fe2, Fe3, Co1 and Co2.", "The easiest direction is b. Spins along a cost 0.0160 meV per magnetic atom more, and along c, the hardest, 0.0371. The barrier between the first two is K = 0.177 MJ/m³, to within about 0.008 from the k-points and how they are summed.", "In meV per magnetic atom, the energy along a less that along b is made of +0.0184 from spin–orbit coupling in second variation with smearing, −0.0004 from removing the smearing and −0.0019 from the dipolar fields between the atoms (without a sample's shape). Half the change in each element's spin–orbit energy is Ti +0.0006, Fe +0.0120, Co +0.0055. That splits what two elements cause together equally between them, and would add up to the first part if second order were exact.", "Orbital moments are means over a site's atoms, projected on orthogonalised (Löwdin) atomic orbitals, in second variation, and positive where parallel to the atom's spin.", "The dipolar part is summed over the spin density of the run without spin–orbit coupling. It leaves out each atom's field on itself, taking an atom to be all the points that lie nearest to it.", "In its projected form, r²SCAN sees the spin density only along the direction that is being tested, so a tilt of the spins away from that direction has no exchange field. Symmetry lets the spins cant when they lie along some of these directions. The projected form leaves out the energy of that canting, which can exceed the whole anisotropy, and reverse its sign.", "The finest k-mesh has 2,592 points. The directions' energies are summed on it by tetrahedra, which have no smearing but converge more slowly with the k-mesh. The density, the spin and orbital moments and the elements' shares have a Gaussian smearing of 0.1 eV. The PAW data and the cutoff, of 561 eV, are the defaults of the DFT code."]}, "run_times": {"this_property": ["r²SCAN single point (12 atoms, 324 k-points, spin-polarised): 27 s on 8 vCPUs (Intel Xeon).", "NumPy and SciPy, dipolar sum over the spin density: 5 s on 8 vCPUs (Intel Xeon).", "r²SCAN single point with force-theorem magnetic anisotropy, continued from the converged state (12 atoms, 324 k-points, 2,592-point k-mesh for the non-self-consistent bands, spin-polarised): 5.1 min on 8 vCPUs (Intel Xeon).", "Together these used 45 vCPU-minutes."]}}